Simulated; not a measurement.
{"formula": "BaSrZn2O2Se2", "space_group": "P3m1", "property": "point defect", "of": {"defect": "La on Ba's site"}, "method": {"name": "r²SCAN supercell at one k-point, searched from several starting structures in PBEsol, relaxed in VASP, given its energies by single points in our DFT code, corrected for its size, and set against HSE06's band edges", "program": "VASP 6.6.1 for the supercells' structures, with our DFT code for their energies, our DFT code for the band edges and the permittivity, and pydefect 0.10.1 for the correction", "known_error": "Twenty donors' levels were 0.15 eV from measured ones on average, but the seven deeper than 0.1 eV were 0.4 off and the worst 1.4; formation energies were 0.5 eV off for Schottky and Frenkel pairs, nearly all in halides, and a like calculation of neutral oxygen vacancies was 0.8 eV off. All those tests but the oxygen vacancies' had VASP's energies for the supercells, and not our DFT code's. The cells weren't relaxed again in our DFT code, which would usually change the energies only slightly."}, "notes": ["Charges from +1 to −1 were calculated, in a supercell of 56 atoms whose images lie 10.8 Å apart. There, at one mean-value k-point, away from Γ, VASP relaxed ten defect structures with PBEsol, and then, with r²SCAN, the best at each charge that the defect held. A relaxation stops, often at its first step in the second functional, once it is predicted to gain under 4 meV more in the first or 8 meV in the second, and that gain is counted. One that runs out of steps may have up to 50 meV left. The size correction (after Kumagai and Oba) uses a static permittivity of 9.0 to 11.9 by axis.", "The remaining notes are on the crystal's structure and ground state.", "The gap in r²SCAN is typically 20 to 30% too narrow, by our tests."], "caution": "Some of these results are doubtful; see the notes after them.", "structure": {"cell": {"a": 4.091, "c": 12.048}, "sites": [["Ba", "1a", 0, 0, 0], ["Sr", "1b", "1/3", "2/3", 0.4996], ["Zn", "1c", "2/3", "1/3", 0.2891], ["Zn", "1c", "2/3", "1/3", 0.7716], ["O", "1c", "2/3", "1/3", 0.4456], ["O", "1c", "2/3", "1/3", 0.9285], ["Se", "1a", 0, 0, 0.6974], ["Se", "1b", "1/3", "2/3", 0.2145]], "relaxed_in": "r²SCAN", "starting_structure": "a calculated one from the Open Quantum Materials Database"}, "values": {"host_band_gap_eV": 3.14, "stable_charges": [1, 0], "further_charges_may_be_stable": true, "transition_levels": [{"charges": "+1/0", "above_valence_band_eV": 3.11, "below_conduction_band_eV": 0.03, "kind": "shallow donor"}], "formation_energy_with_fermi_level_at_valence_band_top_eV": {"+1": -2.12, "0": 0.99}, "formation_energy_with_fermi_level_in_mid_gap_eV": -0.55, "growth_for_these_energies": {"favours_the_defect": "most", "chemical_potentials_from_elements_at_0_K_eV": {"La": -4.35, "Ba": -3.04}, "in_equilibrium_with": ["the phases into which the crystal would decompose, in its place", "elemental Zn", "solid BaSe from the Materials Project", "solid ZnO from the Materials Project", "solid Ba₂ZnSe₃ from the Materials Project", "solid La₂O₂Se from the Materials Project"]}}, "ground_state": {"method": "r²SCAN", "program": "our DFT code", "energy_above_hull_meV_per_atom": 24, "magnetic_order": "none"}, "notes_on_the_results": {"notes": ["Aligned by the mean electrostatic potential, HSE06's valence-band top lies 0.39 eV below r²SCAN's, and its conduction-band bottom 0.18 eV above r²SCAN's, whose gap is 2.57 eV with the supercell's settings. Unless it is said below, a deep level stays put while those edges move, so its depth changes by that edge's shift.", "The formation energies and levels are from single points in our DFT code with r²SCAN, at the same k-point, on the structures that VASP relaxed: the perfect cell's and the defect's at a charge of +1. The elements' energies are our DFT code's too, as the chemical potentials are. The structures, the spins, the orbitals that decide which states count and the band masses are VASP's. So are r²SCAN's own gap and band edges above.", "The level (+1/0) is shallow: no deeper state of its electron was found by a search that began in PBEsol, and a hydrogen-like model with a calculated band mass of 0.22 free-electron masses binds it by roughly 0.026 eV.", "At a charge of +1, it has 3 O at 2.25 Å and 3 Se at 3.44 Å, where Ba had 3 O at 2.51 Å and 3 Se at 3.50 Å.", "These energies put the crystal 24 meV per atom above its competing phases of other formulas, which is within the functional's error, so it is taken as level with them, which narrows the chemical potentials' range or fixes them.", "Where La has a partly filled d or f shell, its levels are less sure, since r²SCAN misplaces such a shell. At a charge of −1 the extra electrons spread widely from each of the search's usual starting structures that settled in PBEsol, whose conduction band lies too low. So four distorted starting structures were relaxed again at a k-point where that band lies 0.79 eV higher. The lowest structure that kept those electrons localised gave no such state back at the usual k-point, with its atoms held. A DX centre isn't ruled out.", "O₂ is taken as no richer than at 1000 K and 1 bar, and all else is at 0 K. With the Fermi level less than 2.12 eV above the valence-band top its energy is below zero, so it would form until it had pushed the Fermi level back.", "Only the nearest neighbours are listed, so longer bonds may be left out. HSE06 often makes so wide a gap too narrow, by a few tenths of an eV or, in the widest, by over 2 eV, so levels may lie further from one edge or both than is given, and one just inside the true gap may be missed. The edges' error also passes into the formation energies of charged states, and of those with a shallow or localised carrier."]}, "run_times": {"this_property": ["Our DFT code, r²SCAN single point (8 atoms, 72 k-points): 9 s on 4 vCPUs (AMD EPYC).", "Our DFT code, HSE06 single point (8 atoms, 72 k-points): 26 s on 16 vCPUs (AMD EPYC).", "Our DFT code, r²SCAN single point with band energies (8 atoms, 144 k-points, bands at 4 k-points): 9 s on 4 vCPUs (AMD EPYC).", "Our DFT code, r²SCAN DFPT Γ-point phonons, permittivity and Born charges with their ground state (8 atoms, 144 k-points, further k-points of its own for the field's response): 45 s on 16 vCPUs (AMD EPYC).", "pydefect, finite-size charge corrections, 12 runs: 2 to 4 s each on 4 vCPUs, summing to 33 s.", "Our DFT code, r²SCAN single point, 2 runs (56 atoms, 1 k-point): 34 s (charged cell) and 34 s on 4 vCPUs (Intel Xeon).", "Its runs, timed or not, include those on the perfect crystal, and any on an element, but not those behind its hull of competing phases."]}}